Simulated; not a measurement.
{"formula": "TmPtSb", "space_group": "F-43m", "property": "point defect", "of": {"defect": "Te on Sb's site"}, "method": {"name": "DD-RSH-CAM supercell at one k-point, with the atoms held where r²SCAN left them after a search in PBEsol, and corrected for its size", "program": "VASP 6.6.1, with our DFT code for the band gap and the permittivities, and pydefect 0.10.1 for the correction", "known_error": "Seventeen donors' levels were 0.19 eV from measured ones on average, but the six deeper than 0.1 eV were 0.4 off and the worst 1.7."}, "notes": ["Only the nearest neighbours are listed, so longer bonds may be left out.", "A shallow level's depth isn't the hybrid's own, since the model takes its mass and permittivity from the study in r²SCAN.", "The remaining notes are on the crystal's structure and ground state.", "Tm is calculated as trivalent, with its 4f electrons held in the core, so their moment and levels are left out. Its PAW file is pslibrary's, regenerated with an added f projector that was set by agreement with VASP.", "Tm's empty 4f level may really lie below the conduction band, and narrow the gap.", "The ground state's band edges weren't searched for again with spin–orbit coupling, so its gap with that may be too wide. The ground state's two gaps alone don't show whether spin–orbit coupling has inverted the bands.", "With spin–orbit coupling a gap in r²SCAN is usually too narrow, unless the bands are inverted, so it needn't be nearer the real one than the gap without.", "The ground state's values with spin–orbit coupling are our DFT code's without it, plus the changes that VASP finds in r²SCAN, since our DFT code can't add it with our PAW files that hold 4f electrons in the core."], "caution": "Some of these results are doubtful; see the notes after them.", "structure": {"cell": {"a": 6.511}, "sites": [["Tm", "4a", 0, 0, 0], ["Pt", "4c", 0.25, 0.25, 0.25], ["Sb", "4b", 0.5, 0.5, 0.5]], "relaxed_in": "r²SCAN", "starting_structure": "a calculated one from the Materials Project"}, "values": {"host_band_gap_eV": 0.62, "stable_charges": [1, 0], "transition_levels": [{"charges": "+1/0", "above_valence_band_eV": 0.62, "below_conduction_band_eV": 0.0, "kind": "shallow donor"}]}, "ground_state": {"method": "r²SCAN", "program": "our DFT code", "energy_above_hull_meV_per_atom": 0, "magnetic_order_without_4f_moments": "none"}, "notes_on_the_results": {"notes": ["Charges from +1 to −1 were calculated, in a supercell of 48 atoms whose images lie 11.3 Å apart. There, at one mean-value k-point, away from Γ, VASP relaxed ten defect structures with PBEsol, and then, with r²SCAN, the best at each charge that the defect held. A relaxation stops, often at its first step in the second functional, once it is predicted to gain under 4 meV more in the first or 8 meV in the second, and that gain is counted. One that runs out of steps may have up to 50 meV left. The size correction (after Kumagai and Oba) uses a static permittivity of 16.8, from our DFT code's perturbation theory with r²SCAN. That functional gives this crystal a direct gap of only 0.29 eV, so the permittivity is a rough one, from a coarse k-mesh that avoids the points of high symmetry.", "VASP then ran DD-RSH-CAM on two of the defect's structures and on the perfect cell, with the atoms held. Those are the states that were stable in r²SCAN or might become so, and the hybrid hasn't tested any other charge. The valence-band top is the perfect cell's highest level, moved by r²SCAN's step from its k-point to the true top, and the gap of 0.6 eV is DD-RSH-CAM's by our DFT code. These values leave out spin–orbit coupling, which narrows the ground state's gap by 0.23 eV. The 4f electrons of Tm are held in the core, so any band edge, level or trapping that they would bring is left out. DD-RSH-CAM's share of exact exchange falls from 100% at short range to 5% at long range, which is the inverse of the crystal's electronic permittivity, and is half way between at 0.4 Å. Where a band edge is made of d levels whose shell isn't full, DD-RSH-CAM's gap can be far too wide: by 1 to 3 eV in the monoxides from MnO to NiO (Liu et al., 2020, J. Phys.: Condens. Matter 32, 015502). In our tests it is 0.7 eV too wide in TiO₂, whose shell is empty, and in LiCoO₂, whose cobalt has no moment, it is 6.5 eV where HSE06 gives 4.2.", "As the Fermi level rises through the gap, the defect's charge goes from +1 to 0. (+1/0) is shallow: no deeper state of its electron was found, and a hydrogen-like model with a calculated band mass of 0.088 free-electron masses binds it by under 0.01 eV. No negative state was found to be stable in the gap.", "Counting from the valence-band top, the study from r²SCAN's energies, in HSE06's gap of 0.6 eV, has (+1/0) shallow, under 0.01 eV from the conduction-band bottom by a hydrogen-like model.", "At a charge of +1, it has 4 Pt at 2.86 Å and 6 Tm at 3.28 Å, where Sb had 4 Pt at 2.82 Å and 6 Tm at 3.26 Å.", "In DD-RSH-CAM some of the charge is in a band at a charge of 0, so that state is left out.", "This method can miss carriers that trap themselves on low-spin Co in its oxides, so it may miss one on Pt here, and a shallow level may in truth be deep. At a charge of −1 the extra electrons spread widely from each of the search's usual starting structures that settled in PBEsol, whose conduction band lies too low. So four distorted starting structures were relaxed again at a k-point where that band lies 0.47 eV higher. None gave a settled structure with those electrons localised in the gap. A DX centre isn't ruled out.", "These further numbers aren't settled. A state at a charge of 0 isn't counted, since some of the charge is in a band. If it is counted, then by DD-RSH-CAM's own states, at +1 and 0, (+1/0) lies 0.14 eV below the conduction-band bottom. The energy of so spread an electron depends on the cell. At its one k-point, the perfect crystal's lowest empty level lies 0.11 eV above the conduction-band bottom, and the electron gains up to 0.10 eV by exchange with itself.", "The remaining notes are on the crystal's structure and ground state.", "Without spin–orbit coupling, a narrow gap in r²SCAN of a compound of Sb, Te, Hg or Tl can be too wide as well as too narrow."]}, "run_times": {"this_property": ["Our DFT code, r²SCAN DFPT permittivity and Born charges with their ground state, 2 runs (3 atoms): 31 s (5×5×5 k-mesh) and 87 s (8×8×8 k-mesh, 10×10×10 non-uniform k-mesh for the field's response in a reduced basis) on 4 vCPUs (AMD EPYC).", "Our DFT code, RPA@r²SCAN dielectric matrix at one q-point with its ground state (3 atoms, 2×2×2 k-mesh, 619 empty bands, 150 eV screening cutoff): 6 s on 4 vCPUs (AMD EPYC).", "Our DFT code, DD-RSH-CAM single point (3 atoms, 6×6×6 k-mesh): 28 s on 16 vCPUs (Intel Xeon).", "Our DFT code, DD-RSH-CAM's screened stand-in single point with band energies (3 atoms, 6×6×6 k-mesh, bands at 2 k-points): 28 s on 16 vCPUs (AMD EPYC).", "Our DFT code, r²SCAN single point (3 atoms, 5×5×5 k-mesh): 4 s on 4 vCPUs (AMD EPYC).", "Our DFT code, HSE06 single point (3 atoms, 6×6×6 k-mesh): 12 s on 16 vCPUs (AMD EPYC).", "Our DFT code, HSE06 single point with band energies (3 atoms, 6×6×6 k-mesh, bands at 2 k-points): 25 s on 16 vCPUs (AMD EPYC).", "Our DFT code, r²SCAN single point with band energies (3 atoms, 7×7×7 k-mesh, bands at 4 k-points): 5 s on 4 vCPUs (AMD EPYC).", "Our DFT code, r²SCAN DFPT Γ-point phonons with their ground state (3 atoms, 5×5×5 k-mesh): 48 s on 4 vCPUs (AMD EPYC).", "pydefect, finite-size charge corrections, 10 runs: 2 to 3 s each on 4 vCPUs, summing to 23 s.", "Its runs, timed or not, include those on the perfect crystal, and the semilocal search for the defect's structures."]}}